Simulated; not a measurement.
{"formula": "Np3(SH)S5", "space_group": "Cmc2_1", "property": "band gap", "method": {"name": "HSE06, without phonons or spin–orbit coupling", "program": "dft", "known_error": "We have no test on such magnets, and in our tests on four magnetic dioxides of actinides HSE06 missed the measured gap by 0.3 eV on average."}, "notes": ["HSE06's band edges were sought on its k-mesh, at points where the ground state's bands lie at or near their edges, and where its own levels pointed to a narrower gap. So a place that symmetry doesn't fix is usually taken from those bands, and is only rough.", "HSE06 with spin–orbit coupling isn't set up here for magnets.", "Spin–orbit coupling, which is left out, splits a partly filled f shell, and may change this gap markedly.", "Coordinates of k are in the reciprocal axes of the conventional cell.", "The remaining notes are on the crystal's structure and ground state.", "A partly filled 5f shell has several states in r²SCAN, and a calculation can end in one that is up to 0.1 eV per atom above the lowest, with another gap and another ranking of the magnetic orders.", "The ground state's moments on neptunium are the spins alone, without the orbital moments that spin–orbit coupling brings. The real moments on neptunium, and their order, may be quite different, or they may vanish.", "r²SCAN puts the filled 5f levels of neptunium too high and the empty ones too low, which can close a gap, and then makes its magnetic order unreliable.", "r²SCAN can give a metal moments that are too large, or that the real one lacks, and can choose the wrong order."], "caution": "Some of these results are doubtful; see the notes after them.", "structure": {"cell": {"a": 10.694, "b": 13.196, "c": 6.559}, "sites": [["Np", "4a", 0, 0.1047, 0], ["Np", "8b", 0.183, 0.3957, 0.0994], ["H", "4a", 0, 0.2637, 0.474], ["S", "4a", 0, 0.2681, 0.2679], ["S", "4a", 0, 0.484, 0.8622], ["S", "8b", 0.1604, 0.0324, 0.2943], ["S", "8b", 0.1673, 0.2277, 0.831]], "relaxed_in": "r²SCAN", "starting_structure": "a calculated one from the Alexandria database"}, "values": {"band_gap_eV": 0.29, "gap_type": "direct", "valence_top_at": "near k = (0.43, 0.07, 0)", "conduction_bottom_at": "near k = (0.43, 0.07, 0)", "least_direct_gap_eV": 0.29, "band_gap_with_spin_orbit_eV": null}, "ground_state": {"method": "r²SCAN", "program": "dft", "energy_above_hull_meV_per_atom": 88, "band_gap_eV": 0.0, "band_gap_with_spin_orbit_eV": 0.0, "magnetic_order": "ferromagnetic"}, "notes_on_the_results": {"notes": ["Both edges belong to the majority spin.", "HSE06's state is the lower of two that were found with the d or f orbitals filled differently, by 13 meV per atom."]}, "run_times": {"this_property": ["HSE06 single point with band energies, 5 runs (20 atoms, 36 k-points, spin-polarised): from 20 min to 86 min (both of those: bands at 15 k-points) on 32 vCPUs, summing to 4.0 h.", "PBEsol+U single point, with its SCF unconverged (20 atoms, 8 k-points, spin-polarised): 85 s on 4 vCPUs (Intel Xeon).", "PBEsol+U single point, 2 runs (20 atoms, 8 k-points, spin-polarised): 35 s to 5.4 min each on 4 vCPUs (Intel Xeon).", "PBEsol+U search for the lowest filling of the orbitals (20 atoms, 8 k-points, spin-polarised, light settings): 12 min on 4 vCPUs (Intel Xeon).", "Together these used 130 vCPU-hours."]}}